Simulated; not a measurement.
{"what": "Decomposition of MoCl4 in the gas", "formula": "MoCl4", "about": "The first step by which one uncharged molecule falls into two, in the gas, which competes with atomic layer deposition. Routes of several steps, chains of radicals, reactions between molecules and those on surfaces weren't searched, and any of them can be far faster. The molecule is a precursor, a co-reactant or a possible by-product of a cycle that deposits a conductor, and may never have been made. Formulas show which atoms are joined, and no multiple bonds.", "method": {"program": "The DFT code, in Gaussian basis sets, with all electrons and scalar relativity (X2C), but for the values that are marked as in plane waves.", "search": "The learned potential OrbMol-v2 searched each species' shapes, conformers and spins. It also ranked the breaking of every bond outside a ring, and the usual eliminations, in which an atom or group moves through a ring of up to six to another that then leaves. It sought the saddles of up to six with low products. DFT followed the loss of each ligand from a metal, and what the potential found likeliest of the rest. Retro-ene steps, those that break two bonds of a ring, and most within one alkyl group weren't searched.", "structures": "The lowest few forms of each low spin, and the saddles, were relaxed in PBE0-D3(BJ), which also gave the harmonic vibrations. That used x2c-TZVPPall on C and H, and the energies' basis on other atoms.", "energies": "Single points on those structures, each with a search for lower electronic states, in x2c-TZVPPall (quadruple zeta from K on) with added diffuse functions, and with no counterpoise correction. Open shells are unrestricted, and so is a singlet where that lowers it. Each species has the spin that is lowest in ωB97M-V, which is the main method, and a saddle has the molecule's. ωB97M(2) is a double hybrid, which can fail badly for a partly filled d shell.", "CCSD(T)": "On restricted Hartree–Fock orbitals, in x2c-TZVPPall, plus MP2's change on going to x2c-QZVPPall with added diffuse functions. Hf to Hg instead have cc-pwCVTZ-PP and cc-pwCVQZ-PP, with core potentials. The valence is correlated, with any shells just under it. It isn't extrapolated to a complete basis.", "plane_waves": "Four functionals that are used on metals' surfaces are shown for comparison, and enter no rate. They are PAW single points on the same structures and spins, with 10 Å or more between periodic images, and cutoffs centred on 510 or 570 eV. RPBE has no dispersion, and optB88-vdW is close kin to rev-vdW-DF2, so their agreement shows little.", "thermal_terms": "An ideal gas of rigid rotors with unscaled harmonic vibrations, in one conformer. The entropy of modes under about 100 cm⁻¹ is damped by Grimme's formula. All the methods share these terms, and the spin–orbit shift.", "charges_and_bond_orders": "Intrinsic charges come from the DFT code's own form of intrinsic atomic orbitals, and bond orders are Wiberg–Mayer indices in similar orbitals.", "rates": "A channel with a saddle has transition-state theory's rate, with no tunnelling. One without is a rough ceiling, as no path was calculated: the equilibrium constant, times the rate at which its products would rejoin at every collision of hard spheres 5 Å across. That ceiling and kT/h cap every channel. A barrier to rejoining, a change of spin or the need to line up can make the real rate lower by powers of ten. Each is then slowed to 100 Pa of N2 by Lindemann and Hinshelwood's formula, with strong collisions and harmonic states. They're forward rates alone, and an error of 10 kJ/mol changes one 8-fold at 300 °C. The shared entropies' error can be tenfold too, and isn't in the spread."}, "check_against_measurements": "On 30 measured transition metals' bond enthalpies (nearly all to F, Cl or methyl, and none of them to Zr or Hf), ωB97M-V is off by a mean of 18 kJ/mol (4.8%), and passes the marks that were set beforehand. On 19 measured enthalpies of splitting dimers (halides of Li, Na, K, Al, Ga, In, Sn and Fe, and Al2Me6), ωB97M-V is off by a mean of 5 kJ/mol (3.1%), and passes the marks that were set beforehand. Its cases on iron's chlorides hadn't all given a value. Against 5 measured rates of silanes' and aluminium alkyls' eliminations at high pressure, the rates were off by a mean factor of 18.1 in ωB97M-V, 19.8 in PBE0-D3(BJ) and 86.0 in r²SCAN-D4. As free-energy barriers, in ωB97M-V, 8 differences between them of over 0.2 eV (0.68 on average) were 29% off, and 100% had the right sign. So ωB97M-V missed our pass mark (tenfold, with differences under 50% off and 85% right in sign). No transition metal's rate was checked, nor the slowing at low pressure.", "searched": {"starts_of_the_molecule": 26, "channels_ranked_by_the_learned_potential": 2, "saddles_sought": 0, "saddles_that_it_found": 0}, "doubts": ["Some of these results are doubtful; see the notes after them."], "channels": [{"reaction": "MoCl4 → MoCl3 + Cl", "how": "a ligand leaves the metal", "products_less_the_molecule": {"enthalpy_at_298_K_kJ_per_mol": {"ωB97M-V": 322.0, "PBE0-D3(BJ)": 333.4, "r²SCAN-D4": 355.9, "ωB97M(2)": 331.5, "CCSD(T)": 319.0}, "agreement": "They agree on its sign, and span 37 kJ/mol, or 11% of ωB97M-V's.", "the_same_in_plane_waves": {"rev-vdW-DF2": 363.5, "r²SCAN+rVV10": 359.7, "optB88-vdW": 359.4, "RPBE": 327.9}, "spin–orbit_shift_within_those_kJ_per_mol (self-consistent two-component PBE0's)": -3.6, "PBE0-D3(BJ)_entropy_at_298_K_and_1_bar_J_per_mol_K": 137}, "ceiling_on_the_forward_rate_at_300_°C": {"log10_per_s_in_100_Pa_of_N2": {"ωB97M-V": -13.3, "PBE0-D3(BJ)": -14.2, "r²SCAN-D4": -16.1, "ωB97M(2)": -14.1, "CCSD(T)": -13.0}, "in_ωB97M-V": {"at_high_pressure": {"log10_per_s": -12.2, "Arrhenius_energy_kJ_per_mol": 322, "log10_of_the_prefactor_per_s": 17.1}, "log10_of_the_share_of_10_Pa_of_this_reactant_that_this_step_alone_would_split_at_equilibrium": -9.0}}}], "oligomers": {"Mo2Cl8 → 2 MoCl4": {"enthalpy_at_298_K_kJ_per_mol": {"ωB97M-V": 48.9, "PBE0-D3(BJ)": 47.8, "r²SCAN-D4": 39.1, "ωB97M(2)": 58.4, "CCSD(T)": 54.6}, "agreement": "They agree on its sign, and span 19 kJ/mol, or 39% of ωB97M-V's.", "the_same_in_plane_waves": {"rev-vdW-DF2": 38.0, "r²SCAN+rVV10": 44.7, "optB88-vdW": 41.4, "RPBE": -21.7}, "PBE0-D3(BJ)_entropy_at_298_K_and_1_bar_J_per_mol_K": 170}, "log10_of_the_share_of_formula_units_that_are_single_in_10_Pa": {"100 °C": {"ωB97M-V": 0.0, "PBE0-D3(BJ)": 0.0, "r²SCAN-D4": 0.0, "ωB97M(2)": 0.0, "CCSD(T)": 0.0}, "200 °C": {"ωB97M-V": 0.0, "PBE0-D3(BJ)": 0.0, "r²SCAN-D4": 0.0, "ωB97M(2)": 0.0, "CCSD(T)": 0.0}, "300 °C": {"ωB97M-V": 0.0, "PBE0-D3(BJ)": 0.0, "r²SCAN-D4": 0.0, "ωB97M(2)": 0.0, "CCSD(T)": 0.0}, "400 °C": {"ωB97M-V": 0.0, "PBE0-D3(BJ)": 0.0, "r²SCAN-D4": 0.0, "ωB97M(2)": 0.0, "CCSD(T)": 0.0}}}, "these_channels_together": {"conditions": "10 Pa of the vapour in 100 Pa of N2. In ωB97M-V at 300 °C the fastest is MoCl4 → MoCl3 + Cl, which has only a ceiling. Each channel is weighted by the share of the formula units that are in its reactant.", "fastest_of_them_at_300_°C": "the same in every method", "log10_of_the_ceiling_on_the_forward_rate_per_s": {"100 °C": {"ωB97M-V": -28.2, "PBE0-D3(BJ)": -29.8, "r²SCAN-D4": -32.8, "ωB97M(2)": -29.5, "CCSD(T)": -27.8}, "200 °C": {"ωB97M-V": -19.1, "PBE0-D3(BJ)": -20.2, "r²SCAN-D4": -22.6, "ωB97M(2)": -20.0, "CCSD(T)": -18.7}, "300 °C": {"ωB97M-V": -13.3, "PBE0-D3(BJ)": -14.2, "r²SCAN-D4": -16.1, "ωB97M(2)": -14.1, "CCSD(T)": -13.0}, "400 °C": {"ωB97M-V": -9.4, "PBE0-D3(BJ)": -10.1, "r²SCAN-D4": -11.7, "ωB97M(2)": -10.0, "CCSD(T)": -9.2}}, "spread_across_methods_in_powers_of_ten": {"100 °C": 5.0, "200 °C": 3.8, "300 °C": 3.1, "400 °C": 2.5}, "°C_at_which_the_ceiling_on_the_forward_rate_reaches_0.01_per_s": {"ωB97M-V": 755, "PBE0-D3(BJ)": 790, "r²SCAN-D4": "over 800", "ωB97M(2)": 785, "CCSD(T)": 745}, "°C_at_which_MoCl4 → MoCl3 + Cl_alone_would_split_1%_of_10_Pa_of_its_reactant_at_equilibrium": {"ωB97M-V": "over 800", "PBE0-D3(BJ)": "over 800", "r²SCAN-D4": "over 800", "ωB97M(2)": "over 800", "CCSD(T)": "over 800"}}, "species": [{"species": "MoCl4", "spin_in_ωB97M-V": "triplet", "spins_relaxed_in_DFT": ["singlet", "triplet"], "other_low_spins'_electronic_energies_over_it_kJ_per_mol": {"broken-symmetry singlet": {"ωB97M-V": 30.9, "PBE0-D3(BJ)": 34.4, "r²SCAN-D4": 39.8, "ωB97M(2)": 31.2}}, "in_PBE0-D3(BJ)": {"ligands": [{"ligand": "Cl", "count": 4, "distances_Å": {"Mo–Cl": [2.228]}, "summed_bond_order": 1.01, "intrinsic_charge_e": -0.28}], "centre's_charge_e": {"intrinsic": 1.14, "Bader": 1.87}, "dipole_moment_D": 0.0, "highest_filled_level_eV": -7.31, "orbital_gap_eV": 3.83, "zero_point_energy_kJ_per_mol": 13.1, "entropy_at_298_K_J_per_mol_K": 372, "atoms_Å": "Mo 0.000 0.000 0.000; Cl -0.652 1.949 -0.861; Cl 2.114 0.161 0.684; Cl -0.155 -1.589 -1.554; Cl -1.305 -0.518 1.730"}}, {"species": "Mo2Cl8", "spin_in_ωB97M-V": "quintet", "spins_relaxed_in_DFT": ["singlet", "quintet"], "other_low_spins'_electronic_energies_over_it_kJ_per_mol": {"broken-symmetry singlet": {"ωB97M-V": 1.0, "PBE0-D3(BJ)": 1.0, "r²SCAN-D4": 1.4, "ωB97M(2)": 0.6}}, "in_PBE0-D3(BJ)": {"ligands": [{"ligand": "Cl", "count": 2, "distances_Å": {"Mo–Cl": [2.257]}, "summed_bond_order": 0.96, "intrinsic_charge_e": -0.32}, {"ligand": "Cl", "count": 4, "distances_Å": {"Mo–Cl": [2.229]}, "summed_bond_order": 1.03, "intrinsic_charge_e": -0.26}, {"ligand": "Cl, bridging", "count": 2, "distances_Å": {"Mo–Cl": [2.314, 2.628]}, "summed_bond_order": 1.03, "intrinsic_charge_e": -0.27}], "distances_from_the_first_centre_to_the_others_Å": [3.784], "first_centre's_charge_e": {"intrinsic": 1.1, "Bader": 1.88}, "atoms_Å": "Mo 0.000 0.000 0.000; Cl 0.688 1.500 1.540; Cl -0.021 -1.808 1.303; Cl 1.712 0.183 -1.414; Cl -1.061 -1.575 -1.817; Mo -2.921 -0.321 -2.384; Cl -3.549 -1.758 -4.007; Cl -4.767 -0.413 -1.138; Cl -2.670 1.495 -3.649; Cl -1.954 1.159 -0.439"}}, {"species": "MoCl3", "spin_in_ωB97M-V": "quartet", "spins_relaxed_in_DFT": ["doublet", "quartet"], "other_low_spins'_electronic_energies_over_it_kJ_per_mol": {"broken-symmetry doublet": {"ωB97M-V": 62.2, "PBE0-D3(BJ)": 64.0, "r²SCAN-D4": 52.4, "ωB97M(2)": 66.1}}, "in_PBE0-D3(BJ)": {"ligands": [{"ligand": "Cl", "count": 3, "distances_Å": {"Mo–Cl": [2.239]}, "summed_bond_order": 0.98, "intrinsic_charge_e": -0.34}], "centre's_charge_e": {"intrinsic": 1.01, "Bader": 1.56}, "atoms_Å": "Mo 0.000 0.000 0.000; Cl 1.322 0.507 -1.734; Cl -2.145 0.639 -0.002; Cl 0.824 -1.147 1.737"}}, {"species": "Cl", "spin_in_ωB97M-V": "doublet"}], "relaxed_again_in_plane_waves": {"method": "From the same search, relaxed in rev-vdW-DF2 with the spin held, and with vibrations by finite differences. Its entropy is harmonic, at 1 bar, with softer modes raised to 50 cm⁻¹.", "species": [{"species": "MoCl4", "in_rev-vdW-DF2": {"spin": "triplet", "entropy_at_298_K_J_per_mol_K": 383, "wavenumbers_cm⁻¹_(imaginary_as_negative)": "89 89 91 91 91 378 421 421 421"}, "other_low_spins'_electronic_energies_over_it_kJ_per_mol": {"singlet": {"rev-vdW-DF2": 27.1, "r²SCAN+rVV10": 40.2, "optB88-vdW": 27.5, "RPBE": 29.9}}, "the_singlet_was_relaxed_as_a_closed_shell_and_its_energy_has_opposed_spins_in": ["rev-vdW-DF2", "r²SCAN+rVV10", "optB88-vdW", "RPBE"]}, {"species": "Mo2Cl8", "in_rev-vdW-DF2": {"spin": "singlet", "entropy_at_298_K_J_per_mol_K": 550, "wavenumbers_cm⁻¹_(imaginary_as_negative)": "38 54 73 73 96 132 132 150 152 178 183 189 202 207 263 276 325 349 372 373 412 413 416 426"}, "other_low_spins'_electronic_energies_over_it_kJ_per_mol": {"quintet": {"rev-vdW-DF2": 47.5, "r²SCAN+rVV10": -19.3, "optB88-vdW": 35.8, "RPBE": 0.2}}}]}, "notes_on_the_results": {"doubts": ["In ωB97M-V the broken-symmetry singlet of Mo2Cl8 is only 1 kJ/mol higher, which is too little to be sure of its spin."]}, "run_times": ["search over shapes, conformers and spins, with the learned potential OrbMol-v2, 3 runs (4 to 10 atoms): 17 to 79 s each on 4 vCPUs (AMD EPYC, Intel Xeon).", "rev-vdW-DF2 relaxations and vibrations in plane waves, in the DFT code, 2 runs (5 to 10 atoms): 2,105 to 6,967 s each on 8 vCPUs (AMD EPYC).", "single points in four functionals in plane waves, in the DFT code, 9 runs (1 to 10 atoms): 58 to 315 s each on 8 vCPUs (AMD EPYC).", "PBE0-D3(BJ) relaxations and vibrations, in the DFT code, 3 runs (1 to 5 atoms): 5 to 2,308 s each on 4 vCPUs (AMD EPYC).", "single points in four functionals, with PBE0's charges and bond orders, in the DFT code, 5 runs (1 to 5 atoms): 4 to 223 s each on 4 vCPUs (AMD EPYC).", "survey of the ways to fall apart, with the learned potential OrbMol-v2 (5 atoms): 23 s on 4 vCPUs (AMD EPYC).", "PBE0 single points without and with spin–orbit coupling, in the DFT code, 3 runs (2 to 5 atoms): 3 to 174 s each on 4 vCPUs (AMD EPYC).", "CCSD(T) in a triple-zeta basis, and MP2 in a quadruple-zeta one, in the DFT code, 2 runs (4 to 5 atoms): 149 to 284 s each on 8 vCPUs (AMD EPYC).", "PBE0-D3(BJ) relaxations and vibrations, in the DFT code (10 atoms): 3,413 s on 16 vCPUs (AMD EPYC).", "single points in four functionals, with PBE0's charges and bond orders, in the DFT code, 2 runs (10 atoms): 440 to 671 s each on 8 vCPUs (AMD EPYC).", "PBE0 single points without and with spin–orbit coupling, in the DFT code (10 atoms): 209 s on 8 vCPUs (AMD EPYC).", "CCSD(T) in a triple-zeta basis, and MP2 in a quadruple-zeta one, in the DFT code (10 atoms): 124 s on one H200.", "CCSD(T) in a triple-zeta basis, and MP2 in a quadruple-zeta one, in the DFT code (1 atoms): 3 s on 4 vCPUs (AMD EPYC)."]}